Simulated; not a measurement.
{"material": "amorphous SiO₂/largely crystalline HfO₂ with an oxide layer of Na", "family": "dipole layers between amorphous silica and largely crystalline hafnia", "design": {"dopant": "Na", "codopant": null, "share": 50}, "added_cations_1e14_per_cm2": {"Na": 7.26}, "method": "Learned potentials made this structure. NEP89 quenched the two films, and PET-MAD relaxed them, and then, with every mass set to 25 u, melted the middle of the stack at 5000 K, held it at 3200 K for 4.5 ps, cooled it to 1400 K in 9 ps and then to 100 K, and relaxed it. r²SCAN at 500 eV (PAW, Γ point, dipole correction) then relaxed it for up to 12 steps, towards 0.12 eV/Å. Atoms tagged 0 stayed where the potentials put them, and those tagged 2 moved as one body. The undoped stacks' and crystalline oxides' values were calculated beforehand in the DFT code, with the same PAW files. A threshold shift is the vacuum step of a blank, which is the same stack with a layer of HfO₂, less this stack's.", "check_against_measurements": "This method missed its check: for six elements, differences between mean shifts were 0.32 V off, where 0.25 was allowed and predicting no change gives 0.44. That supports a large change's direction, and not its size. The other quantities are unchecked. No measured shift was compared for Na.", "limits": "There is no silicon channel, gate metal or fixed charge, and the layer was put at the interface by hand. The potentials have no explicit long-range electrostatics. PET-MAD's energies favour large dipoles more than r²SCAN's do, so it probably exaggerates differences between layers. The slab's free faces can set its gap. The melt's height is fixed by an assumed volume for each oxide, which the added thickness mostly repeats.", "note": "This is one small glass. Its step scatters from glass to glass by 0.6 to 1.2 V, depending on the layer, so only the mean of many is a prediction. A state's shares are as the DFT code divides it among the atoms, and another division would give other shares.", "zero_of_the_shifts": "The blank only adds HfO₂ to HfO₂, which should shift nothing, yet its vacuum step lies 0.26 ± 0.05 V from that of the stack with no layer, for an unknown cause. So the zero of these shifts is unsure by about that much, and those from the blank were mostly more negative than the measured ones.", "threshold_shift_of_all_cells_V": {"mean": -1.595, "standard_error": 0.097, "cells": 127, "mean_from_the_stack_with_no_layer": -1.33}, "r2SCAN": {"vacuum_step_hafnia_less_silica_eV": -1.267, "slab_gap_eV": 3.962, "highest_filled_state_shares": {"O": 0.93, "Si": 0.04, "Hf": 0.01, "Na": 0.02}, "lowest_empty_state_shares": {"O": 0.41, "Si": 0.0, "Hf": 0.59, "Na": 0.0}, "threshold_shift_V": 0.519, "largest_force_left_eV_per_angstrom": 0.09, "dopants": {"Na": {"effective_coordination_number": 3.85, "oxygen_bond_angstrom": 2.368, "share_of_its_oxygens_on_Si": 0.71, "share_of_its_oxygens_on_Hf": 0.46}}, "Si_O_Si_bridges": 41, "oxygens_on_one_Si": 13, "O_O_bonds": 0}, "structure_from_the_learned_potentials": {"cell_angstrom": [10.5, 10.5, 28.0], "elements": "O Si Si O Si Si O O O O O O O O Si Si O Si O O Si O Si O O O O O O O O O Si Si Si Si O Si O O O O O O O O O Si Si Si O O Si O Si Si Si O O Si O Si O O O O O O O O Si O O O O Hf O Hf Hf O O Hf O O Hf O O O O O O O O O Hf O O O O Hf Hf O Hf Hf Hf O O Hf O Hf O O Hf Hf Hf O Hf O Hf Hf O Hf O O O O O O O O O O O O Hf O O Hf O O Hf Hf O O O O Na Na Na O O Na Na Na Na Na", "tags": "001111010100100111101010100001111000001110011111100001000101111000001001212112212111211222221112121212211222212222211212111111122121111222211212111111111111", "positions_angstrom": [[3.792, 8.636, 7.629], [7.759, 6.128, 5.896], [8.318, 1.773, 8.759], [3.601, 8.041, 14.38], [0.135, 8.597, 8.866], [0.436, 8.316, 11.68], [2.529, 9.743, 5.7], [4.311, 5.193, 9.874], [0.84, 8.974, 7.503], [9.721, 7.331, 8.789], [9.82, 1.981, 8.031], [0.315, 0.647, 6.011], [1.094, 8.45, 10.173], [5.934, 2.507, 5.605], [5.158, 8.145, 8.37], [2.07, 7.935, 14.119], [8.892, 3.47, 11.819], [3.227, 1.208, 8.949], [1.566, 6.331, 14.036], [5.305, 6.587, 7.988], [8.713, 9.856, 10.464], [7.894, 6.068, 7.507], [5.223, 5.422, 11.281], [7.062, 10.428, 5.559], [7.869, 3.19, 9.327], [6.581, 5.103, 5.447], [7.075, 1.338, 7.757], [5.059, 8.904, 5.322], [7.426, 7.683, 5.486], [4.973, 8.689, 9.865], [9.742, 9.474, 11.686], [5.498, 9.582, 12.218], [8.013, 4.138, 10.624], [0.003, 4.905, 6.034], [1.467, 10.311, 6.784], [2.9, 5.617, 5.829], [6.392, 8.9, 7.627], [5.436, 4.038, 5.913], [2.576, 8.323, 17.27], [5.909, 6.913, 11.41], [8.21, 0.906, 10.194], [0.161, 3.307, 5.881], [8.515, 2.015, 5.708], [6.533, 4.447, 11.106], [1.664, 8.678, 12.66], [7.616, 3.609, 14.136], [2.777, 1.3, 10.452], [9.064, 3.518, 13.473], [5.975, 8.504, 11.182], [7.073, 1.446, 6.139], [10.377, 5.223, 7.633], [4.625, 1.343, 8.337], [3.629, 8.592, 5.993], [8.829, 5.364, 9.97], [6.535, 8.962, 5.988], [9.963, 1.967, 6.411], [4.356, 5.309, 8.252], [9.604, 10.285, 16.203], [9.2, 5.596, 5.313], [3.283, 1.784, 15.322], [10.424, 6.836, 12.077], [0.593, 5.559, 12.934], [9.584, 9.796, 9.108], [1.372, 5.433, 5.361], [4.016, 4.548, 5.242], [2.956, 5.472, 7.454], [5.168, 4.098, 7.528], [2.117, 0.875, 7.858], [7.46, 8.881, 10.582], [3.246, 7.139, 5.421], [9.157, 5.873, 8.486], [4.385, 3.928, 19.154], [4.252, 7.568, 22.759], [2.255, 5.279, 17.886], [0.755, 10.382, 22.714], [6.036, 1.639, 18.916], [6.077, 4.919, 16.123], [0.754, 3.762, 21.224], [4.255, 9.014, 21.237], [1.235, 4.372, 12.145], [6.007, 5.177, 20.742], [2.754, 6.998, 18.736], [7.892, 8.713, 19.115], [3.85, 1.478, 18.76], [4.254, 3.761, 21.226], [6.969, 1.08, 15.461], [5.827, 2.777, 17.331], [6.006, 10.427, 20.752], [0.754, 5.128, 22.699], [7.752, 10.381, 22.713], [7.756, 5.129, 22.699], [2.505, 5.176, 20.743], [7.282, 6.386, 18.367], [6.733, 8.548, 16.491], [2.63, 3.315, 18.361], [7.752, 2.324, 22.755], [1.48, 0.264, 17.247], [7.752, 7.568, 22.757], [4.421, 2.604, 14.49], [6.003, 6.424, 22.329], [3.443, 10.304, 17.767], [4.252, 2.322, 22.757], [0.754, 9.016, 21.239], [0.266, 1.299, 15.504], [9.387, 3.089, 18.416], [2.505, 2.647, 20.941], [9.504, 7.901, 20.947], [7.754, 9.015, 21.238], [9.503, 10.428, 20.757], [6.1, 8.14, 18.354], [6.003, 7.901, 20.946], [2.504, 10.428, 20.754], [9.503, 6.422, 22.329], [9.502, 1.18, 22.338], [2.504, 6.423, 22.329], [9.579, 7.531, 16.976], [9.26, 6.845, 18.779], [0.754, 2.324, 22.753], [7.64, 10.381, 16.807], [6.004, 1.176, 22.336], [5.807, 10.366, 17.969], [0.588, 8.883, 16.996], [2.656, 2.794, 16.461], [3.978, 0.46, 15.96], [9.558, 5.017, 17.995], [0.711, 7.878, 18.992], [7.481, 3.635, 19.135], [9.503, 2.649, 20.943], [4.258, 10.38, 22.711], [9.851, 4.924, 13.881], [4.255, 5.127, 22.699], [4.182, 8.819, 19.137], [1.012, 8.654, 15.109], [0.776, 3.173, 19.15], [6.195, 2.97, 15.346], [9.505, 5.176, 20.741], [6.002, 2.648, 20.942], [7.753, 3.763, 21.224], [2.505, 7.902, 20.947], [4.728, 6.515, 18.268], [5.965, 4.85, 18.138], [2.504, 1.178, 22.336], [8.014, 1.29, 18.279], [0.754, 7.568, 22.758], [4.433, 5.054, 12.567], [9.895, 2.182, 13.882], [3.176, 3.326, 12.482], [5.232, 9.553, 14.503], [7.831, 6.51, 15.788], [10.089, 2.716, 16.615], [2.003, 1.384, 14.42], [3.294, 9.789, 11.608], [5.827, 0.868, 10.173], [4.344, 5.948, 14.577], [0.583, 2.307, 11.554], [0.537, 5.146, 16.167]]}, "structure_after_r2SCAN": {"cell_angstrom": [10.5, 10.5, 28.0], "elements": "O Si Si O Si Si O O O O O O O O Si Si O Si O O Si O Si O O O O O O O O O Si Si Si Si O Si O O O O O O O O O Si Si Si O O Si O Si Si Si O O Si O Si O O O O O O O O Si O O O O Hf O Hf Hf O O Hf O O Hf O O O O O O O O O Hf O O O O Hf Hf O Hf Hf Hf O O Hf O Hf O O Hf Hf Hf O Hf O Hf Hf O Hf O O O O O O O O O O O O Hf O O Hf O O Hf Hf O O O O Na Na Na O O Na Na Na Na Na", "tags": "001111010100100111101010100001111000001110011111100001000101111000001001212112212111211222221112121212211222212222211212111111122121111222211212111111111111", "positions_angstrom": [[3.792, 8.636, 7.629], [7.759, 6.128, 5.896], [8.311, 1.8, 8.737], [3.235, 8.153, 14.559], [0.079, 8.634, 8.844], [0.336, 8.405, 11.636], [2.529, 9.743, 5.7], [4.206, 5.252, 9.87], [0.84, 8.974, 7.503], [9.742, 7.32, 8.8], [9.82, 1.981, 8.031], [0.315, 0.647, 6.011], [1.037, 8.585, 10.159], [5.934, 2.507, 5.605], [5.158, 8.145, 8.37], [1.736, 8.025, 14.149], [8.654, 3.517, 11.792], [3.226, 1.223, 8.943], [1.329, 6.402, 13.974], [5.305, 6.587, 7.988], [8.627, 9.911, 10.43], [7.894, 6.068, 7.507], [5.153, 5.466, 11.255], [7.062, 10.428, 5.559], [7.857, 3.241, 9.228], [6.581, 5.103, 5.447], [7.075, 1.338, 7.757], [5.059, 8.904, 5.322], [7.426, 7.683, 5.486], [4.924, 8.679, 9.859], [9.662, 9.572, 11.647], [5.327, 9.567, 12.246], [7.902, 4.178, 10.534], [0.003, 4.905, 6.034], [1.467, 10.311, 6.784], [2.9, 5.617, 5.829], [6.392, 8.9, 7.627], [5.436, 4.038, 5.913], [2.001, 8.669, 17.148], [5.872, 6.936, 11.429], [8.181, 0.969, 10.182], [0.161, 3.307, 5.881], [8.515, 2.015, 5.708], [6.398, 4.467, 10.93], [1.523, 8.761, 12.657], [7.229, 3.926, 14.042], [2.829, 1.342, 10.458], [8.686, 3.715, 13.432], [5.879, 8.533, 11.2], [7.073, 1.446, 6.139], [10.377, 5.223, 7.633], [4.625, 1.343, 8.337], [3.629, 8.592, 5.993], [8.765, 5.404, 9.963], [6.535, 8.962, 5.988], [9.963, 1.967, 6.411], [4.356, 5.309, 8.252], [9.106, 10.638, 16.056], [9.2, 5.596, 5.313], [2.725, 2.038, 15.072], [10.304, 6.92, 11.947], [0.37, 5.633, 12.853], [9.447, 9.771, 9.045], [1.372, 5.433, 5.361], [4.016, 4.548, 5.242], [2.956, 5.472, 7.454], [5.168, 4.098, 7.528], [2.117, 0.875, 7.858], [7.356, 8.976, 10.63], [3.246, 7.139, 5.421], [9.157, 5.873, 8.486], [3.785, 4.283, 18.933], [3.644, 8.016, 22.549], [1.706, 5.593, 17.658], [0.147, 10.831, 22.504], [5.412, 2.05, 18.703], [5.534, 5.288, 15.91], [0.146, 4.211, 21.014], [3.647, 9.462, 21.027], [1.023, 4.418, 12.118], [5.398, 5.626, 20.533], [2.176, 7.302, 18.556], [7.293, 9.146, 18.908], [3.23, 1.847, 18.519], [3.646, 4.21, 21.017], [6.432, 1.453, 15.307], [5.212, 3.154, 17.09], [5.398, 10.876, 20.543], [0.145, 5.576, 22.489], [7.144, 10.83, 22.504], [7.148, 5.577, 22.49], [1.896, 5.624, 20.534], [6.668, 6.789, 18.182], [6.165, 8.964, 16.308], [2.031, 3.618, 18.132], [7.144, 2.772, 22.545], [0.927, 0.554, 17.1], [7.144, 8.017, 22.548], [3.864, 2.918, 14.33], [5.395, 6.872, 22.119], [2.897, 10.62, 17.565], [3.644, 2.77, 22.548], [0.146, 9.464, 21.03], [-0.122, 1.663, 15.533], [8.78, 3.484, 18.261], [1.897, 3.096, 20.732], [8.896, 8.35, 20.738], [7.146, 9.463, 21.028], [8.895, 10.876, 20.548], [5.513, 8.54, 18.158], [5.395, 8.349, 20.736], [1.895, 10.877, 20.545], [8.895, 6.871, 22.12], [8.894, 1.629, 22.128], [1.896, 6.872, 22.119], [8.931, 7.903, 16.793], [8.646, 7.223, 18.598], [0.146, 2.772, 22.544], [7.125, 10.77, 16.654], [5.395, 1.625, 22.126], [5.228, 10.764, 17.784], [0.003, 9.162, 16.804], [1.905, 2.953, 16.214], [3.421, 0.732, 15.743], [8.947, 5.403, 17.828], [0.096, 8.2, 18.786], [6.853, 4.052, 18.928], [8.895, 3.097, 20.734], [3.65, 10.828, 22.501], [9.563, 5.086, 13.756], [3.647, 5.576, 22.49], [3.616, 9.209, 18.954], [0.504, 8.659, 14.988], [0.197, 3.573, 18.953], [5.667, 3.335, 15.128], [8.897, 5.624, 20.532], [5.394, 3.097, 20.733], [7.144, 4.212, 21.015], [1.896, 8.35, 20.737], [4.131, 6.893, 18.091], [5.366, 5.239, 17.917], [1.896, 1.627, 22.127], [7.41, 1.701, 18.112], [0.146, 8.017, 22.548], [4.384, 5.057, 12.545], [9.428, 2.364, 13.899], [3.005, 3.452, 12.034], [4.813, 9.707, 14.484], [7.178, 6.955, 15.599], [9.504, 3.09, 16.502], [1.482, 1.575, 14.151], [3.161, 9.82, 11.563], [5.776, 0.994, 10.256], [3.797, 6.007, 14.436], [0.363, 2.198, 12.093], [-0.074, 5.493, 16.014]]}, "run_times": ["melt and quench of 2 cells with the learned potential PET-MAD, 64 runs (156 atoms): 2,113 to 5,849 s each on 4 vCPUs (AMD EPYC, Intel Xeon).", "r²SCAN relaxation, 127 runs (156 atoms): 108 to 734 s each on 16 vCPUs (AMD EPYC, Intel Xeon).", "HSE06 single point, 4 runs (156 atoms): 373 to 751 s each on 16 vCPUs (AMD EPYC, Intel Xeon)."]}